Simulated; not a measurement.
{"material": "amorphous Si₆₈Sr₂₇Al₅ oxynitride with 61% N", "family": "silicate glasses and oxynitrides", "design": {"base": "Si", "second": "Sr", "second_percent": 27, "third": "Al", "third_percent": 5, "fourth": null, "fourth_percent": 0, "nitrogen": 61}, "nominal_atomic_percent": {"Al": 2.17, "N": 34.55, "O": 22.09, "Si": 29.48, "Sr": 11.71}, "method": "One cell of this glass, which learned potentials quenched from the melt and DFT then relaxed. One cell's values scatter about the glass's. Springs kept the hot anions from pairing. So fast a quench leaves more disorder than a real glass has, and the composition may really crystallise or unmix. VASP then calculated the cells in r²SCAN+rVV10 at one k-point, without spin. A cell counts as relaxed if no force is over 0.15 eV/Å. A learned potential proposes how the ions follow a strain or a field, and directions in which it slides are pinned. That can leave one cell's modulus a fifth too high. The moduli are Voigt's averages, an upper bound. Neighbours are counted within 1.32 times the cation's usual distance to its three nearest anions, and their means are over the cations. The mean bond length averages each kind of bond's median. The formation energy is from the elements' crystals and molecules, whose runs had their own cutoff and k-meshes, with no correction. The electrons' responses are plain r²SCAN's. The spectrum is of independent electrons on a finer mesh, with the empty bands raised by HSE06's shift. Tauc's line is fitted where α is 30,000 to 200,000 per cm, and no gap is given where it ends well below the cells' lowest transitions. The index is at 633 nm, from ε∞ in a finite field, with that spectrum's dispersion.", "check_against_measurements": {"summary": "Against measurements on dense films and bulk glasses of oxides and oxynitrides, this method's mean error, and its root-mean-square error in a change, were: density 1% low and 5% (45 cases); Young's modulus 18% low and 21% (29 cases); index 1% high and 3% (34 cases); dielectric constant κ 3% low and 37% (76 cases); Tauc gap 13% low and 23% (31 cases, and 1 with no value). Over amorphous materials of all sorts, they were 1% high and 2% for 50 bond lengths, and 1% high and 13% for 53 coordination numbers. No formation energy or thermal conductivity was compared.", "properties": {"density": {"bar": "met", "least_change_taken_as_resolved": "12%"}, "Young's modulus": {"bar": "missed, with an error in a change of 21% (23% among films), against a bar of 11% and 64% for predicting no change", "least_change_taken_as_resolved": "26%"}, "refractive index": {"bar": "missed, with an error in a change of 4.1% among films, against a bar of 3.5% and 19% for predicting no change", "least_change_taken_as_resolved": "7%"}, "dielectric constant κ": {"bar": "missed, with an error in a change of 37% (45% among films), against a bar of 15% and 90% for predicting no change", "least_change_taken_as_resolved": "45%"}, "Tauc gap": {"bar": "missed, with an error in a change of 23%, against a bar of 9% and 39% for predicting no change", "least_change_taken_as_resolved": "26%"}, "mean bond length": {"bar": "missed, with an error in a change of 2.7% among films, against a bar of 2% and 22% for predicting no change", "least_change_taken_as_resolved": "4%"}, "mean coordination number": {"bar": "missed, with an error in a change of 13% (15% among films), against a bar of 10% and 69% for predicting no change", "least_change_taken_as_resolved": "17%"}}}, "atoms_in_the_cell": {"Al": 2, "N": 34, "O": 22, "Si": 29, "Sr": 12}, "density_g_per_cm3": 3.435, "youngs_modulus_gpa": 110.867, "mean_coordination": 4.721, "mean_bond_length_angstrom": 2.069, "formation_energy_ev_per_atom": -1.939, "static_dielectric_constant": 10.509, "refractive_index": 1.863, "tauc_gap_ev": 4.607, "bulk_modulus_gpa": 90.98, "shear_modulus_gpa": 42.743, "electronic_dielectric_constant": 3.377, "hse06_gap_between_levels_at_gamma_ev": 3.869, "failures": [], "structure_from_the_learned_potential": {"cubic_cell_side_angstrom": 10.997, "positions_angstrom": {"Al": [[7.516, 5.874, 3.604], [0.915, 2.839, 2.707]], "N": [[6.062, 3.017, 8.803], [1.052, 10.858, 5.118], [7.88, 7.756, 3.11], [2.969, 0.234, 8.895], [9.527, 9.332, 1.417], [2.245, 7.09, 8.916], [3.24, 2.885, 9.562], [7.785, 2.187, 3.161], [3.122, 6.384, 6.523], [5.542, 0.543, 7.69], [9.374, 3.953, 0.103], [7.705, 4.919, 2.061], [0.876, 10.558, 2.344], [2.587, 0.903, 0.554], [9.248, 5.9, 4.432], [6.315, 9.288, 9.037], [3.442, 10.466, 3.415], [5.083, 1.031, 10.72], [1.7, 6.769, 0.726], [5.556, 9.19, 4.941], [10.61, 8.603, 4.059], [8.973, 8.476, 8.625], [8.205, 8.255, 5.698], [0.75, 5.255, 5.409], [6.307, 6.394, 4.887], [5.624, 3.486, 3.26], [4.319, 3.036, 6.847], [1.261, 8.11, 6.18], [6.966, 2.563, 5.913], [1.072, 4.342, 10.868], [0.084, 2.004, 1.253], [4.323, 5.264, 8.729], [1.639, 4.457, 7.998], [0.392, 10.776, 10.47]], "O": [[8.036, 10.632, 7.352], [10.654, 3.39, 3.842], [1.181, 9.391, 8.42], [10.775, 5.307, 2.243], [2.435, 6.683, 3.96], [10.053, 5.32, 7.662], [10.819, 2.91, 6.673], [10.179, 9.832, 6.559], [7.063, 6.635, 8.966], [3.645, 9.095, 7.591], [5.502, 0.912, 4.248], [0.343, 2.518, 9.502], [4.296, 7.218, 0.037], [6.753, 2.857, 0.577], [3.716, 0.069, 6.012], [7.536, 0.878, 9.637], [2.027, 1.803, 3.598], [9.219, 6.679, 0.794], [2.041, 4.207, 2.337], [9.409, 10.981, 3.46], [2.63, 9.078, 10.646], [7.348, 8.183, 0.19]], "Si": [[1.88, 0.117, 3.677], [6.824, 10.77, 8.476], [10.813, 3.149, 10.993], [4.414, 3.613, 8.463], [2.157, 8.308, 7.642], [0.986, 0.536, 0.858], [0.354, 9.401, 5.477], [2.758, 7.392, 10.569], [0.211, 4.464, 6.951], [10.643, 4.998, 4.08], [6.997, 3.357, 2.224], [4.614, 10.538, 4.647], [6.712, 8.071, 4.658], [4.003, 10.734, 7.597], [1.678, 3.563, 9.468], [6.332, 1.986, 10.178], [1.846, 6.642, 5.444], [2.866, 5.713, 8.031], [3.49, 1.297, 10.212], [1.771, 10.196, 9.733], [1.347, 5.256, 1.277], [8.501, 8.071, 1.416], [10.318, 9.854, 2.797], [9.206, 5.104, 1.263], [7.516, 8.142, 9.429], [5.796, 2.215, 7.104], [6.464, 2.28, 4.281], [8.788, 9.134, 7.083], [9.206, 7.661, 4.383]], "Sr": [[8.696, 0.844, 1.346], [7.831, 5.088, 6.924], [2.327, 8.398, 2.467], [5.099, 9.519, 0.192], [2.119, 2.023, 6.194], [10.172, 0.498, 8.553], [10.63, 6.745, 9.581], [4.193, 4.989, 4.594], [4.179, 1.707, 2.201], [5.327, 7.439, 7.259], [5.919, 5.462, 10.67], [9.379, 1.578, 5.079]]}}, "structure_relaxed_by_dft": {"cubic_cell_side_angstrom": 10.993, "positions_angstrom": {"Al": [[7.515, 5.864, 3.616], [0.887, 2.836, 2.722]], "N": [[6.074, 3.013, 8.78], [1.046, 10.852, 5.127], [7.886, 7.755, 3.115], [2.991, 0.212, 8.909], [9.524, 9.336, 1.409], [2.241, 7.087, 8.917], [3.25, 2.88, 9.543], [7.778, 2.164, 3.139], [3.116, 6.385, 6.52], [5.543, 0.533, 7.687], [9.395, 4.012, 0.044], [7.738, 4.914, 2.073], [0.858, 10.571, 2.343], [2.583, 0.915, 0.555], [9.259, 5.901, 4.425], [6.302, 9.284, 9.047], [3.426, 10.479, 3.412], [5.091, 1.064, 10.738], [1.752, 6.746, 0.752], [5.552, 9.204, 4.913], [10.609, 8.601, 4.055], [8.962, 8.474, 8.634], [8.199, 8.272, 5.685], [0.757, 5.234, 5.415], [6.294, 6.406, 4.872], [5.636, 3.502, 3.253], [4.332, 3.035, 6.829], [1.245, 8.093, 6.181], [6.979, 2.54, 5.904], [1.113, 4.324, 10.874], [0.07, 2.019, 1.249], [4.324, 5.261, 8.721], [1.639, 4.455, 7.993], [0.388, 10.78, 10.464]], "O": [[8.031, 10.624, 7.352], [10.622, 3.383, 3.852], [1.185, 9.395, 8.407], [10.792, 5.28, 2.23], [2.413, 6.678, 3.948], [10.043, 5.323, 7.659], [10.801, 2.903, 6.686], [10.175, 9.817, 6.567], [7.06, 6.623, 8.971], [3.645, 9.082, 7.563], [5.48, 0.931, 4.241], [0.343, 2.525, 9.492], [4.318, 7.232, 10.991], [6.789, 2.878, 0.561], [3.719, 0.08, 6.011], [7.534, 0.879, 9.631], [1.997, 1.804, 3.611], [9.239, 6.694, 0.806], [2.052, 4.18, 2.36], [9.38, 10.968, 3.463], [2.61, 9.069, 10.659], [7.334, 8.166, 0.198]], "Si": [[1.863, 0.123, 3.682], [6.824, 10.762, 8.481], [10.815, 3.167, 10.981], [4.423, 3.614, 8.447], [2.156, 8.296, 7.634], [0.98, 0.548, 0.855], [0.348, 9.39, 5.481], [2.763, 7.387, 10.563], [0.212, 4.461, 6.954], [10.64, 4.99, 4.092], [7.01, 3.36, 2.215], [4.599, 10.55, 4.638], [6.712, 8.082, 4.642], [4.009, 10.721, 7.594], [1.69, 3.56, 9.461], [6.344, 2.002, 10.171], [1.837, 6.633, 5.441], [2.865, 5.715, 8.03], [3.494, 1.301, 10.211], [1.766, 10.192, 9.731], [1.383, 5.235, 1.287], [8.496, 8.076, 1.419], [10.305, 9.854, 2.8], [9.222, 5.115, 1.252], [7.503, 8.138, 9.437], [5.798, 2.193, 7.086], [6.469, 2.277, 4.272], [8.776, 9.124, 7.082], [9.209, 7.654, 4.387]], "Sr": [[8.694, 0.825, 1.321], [7.805, 4.995, 7.031], [2.274, 8.411, 2.469], [5.077, 9.537, 0.216], [2.102, 2.019, 6.209], [10.191, 0.508, 8.519], [10.615, 6.751, 9.566], [4.199, 4.989, 4.592], [4.143, 1.75, 2.216], [5.336, 7.427, 7.243], [5.919, 5.474, 10.686], [9.364, 1.555, 5.093]]}}, "run_times": ["melt and quench on the learned potential PET-MAD-S 1.6 (with VASP's single points, to correct its pressure), 6 runs (97 to 102 atoms): 4,853 to 10,053 s each on 4 vCPUs (AMD EPYC, Intel Xeon).", "r²SCAN+rVV10 relaxation in VASP, 6 runs (97 to 102 atoms): 340 to 6,480 s each on 16 vCPUs (AMD EPYC).", "r²SCAN response to a field in VASP, 4 runs (97 to 99 atoms): 734 to 1,441 s each on 16 vCPUs (AMD EPYC, Intel Xeon).", "r²SCAN+rVV10 force constants in VASP, 4 runs (97 to 99 atoms): 425 to 797 s each on 16 vCPUs (AMD EPYC, Intel Xeon).", "r²SCAN+rVV10 elastic constants in VASP, 6 runs (97 to 102 atoms): 717 to 1,684 s each on 16 vCPUs (AMD EPYC, Intel Xeon).", "HSE06 levels in VASP, 4 runs (97 to 99 atoms): 137 to 174 s each on 16 vCPUs (AMD EPYC, Intel Xeon).", "r²SCAN optical spectrum in VASP, 4 runs (97 to 99 atoms): 447 to 709 s each on 16 vCPUs (AMD EPYC, Intel Xeon)."]}